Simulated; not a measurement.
{"formula": "RbCeRuH6", "space_group": "F-43m", "property": "refractive index and optical absorption", "method": {"name": "r²SCAN by independent particles, moved to HSE06's gap, without excitons, local fields, phonons or spin–orbit coupling", "program": "dft", "known_error": "We have no test on magnets, and in our tests on 54 other crystals with direct gaps over 1.2 eV, it missed the refractive index measured below the gap by 3% on average."}, "notes": ["Spin–orbit coupling, which is left out, splits a partly filled f shell, and may change the gap and this spectrum markedly.", "The onsets share the error of HSE06's gap. We have no test on such magnets, and in our tests on 44 magnetic insulators of 3d metals HSE06 missed the measured gap by 0.7 eV on average.", "Coordinates of k are in the reciprocal axes of the conventional cell.", "The remaining notes are on the crystal's structure and ground state.", "r²SCAN leaves the 4f electron of trivalent Ce at the Fermi level, which can make an insulator a metal. A partly filled 4f shell has several states in r²SCAN, and a calculation can end in one that is up to 0.1 eV per atom above the lowest.", "r²SCAN can choose the wrong magnetic order, or give one to a crystal that really has none."], "caution": "Some of these results are doubtful; see the notes after them.", "values": {"refractive_index_at_long_wavelengths": 2.06, "electronic_permittivity": 4.26, "refractive_index_at_589_nm": 2.12, "abbe_number": 24, "onset_of_direct_absorption_at_1_per_μm_eV": 3.37, "onset_above_band_gap_eV": 0.18, "onset_of_direct_absorption_at_10_per_μm_eV": 3.38, "direct_absorption_at_589_nm_per_μm": 0, "efficiency_of_an_ideal_solar_cell_0.5_μm_thick_by_direct_absorption_percent": 0.8}, "structure": {"cell": {"a": 7.646}, "sites": [["Rb", "4a", 0, 0, 0], ["Ce", "4b", 0.5, 0.5, 0.5], ["Ru", "4c", 0.25, 0.25, 0.25], ["H", "24g", 0.0252, 0.25, 0.25]], "relaxed_in": "r²SCAN", "starting_structure": "a calculated one, made by putting other elements into a structure from the Materials Project or the Crystallography Open Database and relaxing it with the learned potential PET-OMat"}, "ground_state": {"method": "r²SCAN", "program": "dft", "energy_above_hull_meV_per_atom": 24, "magnetic_order": "ferromagnetic", "kind_of_order_is_decided_in_this_method": false}, "notes_on_the_results": {"notes": ["Every transition is moved up by 2.45 eV, which makes the least direct gap 3.37 eV, as in HSE06. The band gap in HSE06 is 3.19 eV, and without phonons nothing is absorbed between the two.", "The transition across r²SCAN's least direct gap, at a point near k = (1, 0.25, 0), is forbidden or nearly so: its Kane energy 2|p|²/m is under 0.01 eV. No transition at that point up to 3.0 eV higher has a mean Kane energy of 1 eV. But absorption is strong just above that gap, so the transition across the least direct gap doesn't describe the edge.", "Up to 10 eV, the mean ε₂, smoothed by 0.1 eV, has 5 peaks, of which the lowest in energy and the most prominent are 0.81 at 4.0 eV, 2.3 at 4.9 eV, 5.1 at 6.6 eV and 7.6 at 7.7 eV.", "Sunlight (AM1.5G) offers 1.1 mA/cm² above the band gap of 3.19 eV, of which a film 500 nm thick on a mirror, with no reflection at its front, absorbs 0.3 by direct transitions. With only the radiative loss of a perfect absorber with that gap, a film's efficiency would be 0.8%. That is as uncertain as the absorption near the edge.", "The shift exceeds the gap that it corrects, so the strength of the absorption near the edge is uncertain. Where that absorption is strong, the index is uncertain too, even at long wavelengths. In a magnet one shift for all transitions is crude, and those within an ion's own shell, which colour many such crystals, are missing. r²SCAN misplaces the f levels of Ce, so the transitions from or to them are unreliable.", "The remaining notes are on the crystal's structure and ground state.", "The magnetic order is undecided, since the lowest states are too close to rank with confidence.", "Beside the open 4f shell of trivalent Ce, the gap in r²SCAN usually opens at the 4f levels, and one of this size was typically a third of HSE06's in our tests."]}, "run_times": {"this_property": ["HSE06 single point with band energies (9 atoms, 4×4×4 k-mesh, bands at 2 k-points, spin-polarised): 26 s on 16 vCPUs (AMD EPYC).", "r²SCAN single point with independent-particle optics, 2 runs (9 atoms, 8×8×8 k-mesh, spin-polarised): 25 s (1 k-point for the optics, 29 empty bands) and 1.8 min (43 empty bands, k·p interpolation between the k-points) on 4 vCPUs (AMD EPYC).", "Together these used 16 vCPU-minutes."]}}